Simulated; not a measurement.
{"formula": "Hf6AuSn", "space_group": "Pm-3", "property": "Bader charges", "method": {"name": "r²SCAN, with Bader's analysis of the density", "program": "our DFT code", "known_error": "In our tests on over 100 crystals, our DFT code's and VASP's mean charges of an element differed by 0.01 e in the median, and by about 0.3 e at most, in perchlorates, where our DFT code's match a calculation with all the electrons."}, "notes": ["A Bader charge is not an oxidation state: in a salt it's usually smaller, and in an alloy it also counts how the atoms share the space.", "Our own script averages the atoms' charges, and gives any maximum of the density on a bond between two like atoms of a non-metal or metalloid to those atoms.", "Electrons between the atoms, as in an electride, count as an atom's unless the density has a maximum there.", "The values leave out spin–orbit coupling."], "values": {"mean_charges_e": {"Hf": 0.66, "Au": -2.32, "Sn": -1.62}, "mean_basin_volumes_Å3": {"Hf": 18.3, "Au": 28.6, "Sn": 27.9}}, "structure": {"cell": {"a": 5.499}, "sites": [["Hf", "6f", 0.2461, 0, 0.5], ["Au", "1a", 0, 0, 0], ["Sn", "1b", 0.5, 0.5, 0.5]], "relaxed_in": "r²SCAN", "starting_structure": "a calculated one from the Alexandria database"}, "ground_state": {"method": "r²SCAN", "program": "our DFT code", "energy_above_hull_meV_per_atom": 33, "magnetic_order": "none"}, "run_times": {"this_property": ["Our DFT code, r²SCAN single point with Bader charges (8 atoms, 9×9×9 k-mesh): 26 s on 4 vCPUs (AMD EPYC)."]}}